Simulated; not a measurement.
{"formula": "Sc3WRu4", "space_group": "R-3m", "property": "Mössbauer parameters", "of": {"nucleus": "99Ru"}, "method": {"name": "r²SCAN", "program": "dft", "known_error": "In our tests its isomer shifts missed 11 measured ones by 0.06 mm/s on average, of a range of 1.9."}, "notes": ["The parameters are for atoms at rest. Velocities are for the γ ray of 89.4 keV. The coupling is eQVzz, for the excited level's tabulated quadrupole moment Q of +231 mb (Stone, IAEA, INDC(NDS)-0833, 2021). A site's number counts its element's sites in the structure's order.", "The isomer shift is against Ru metal, from the density at the nucleus by a straight line that is fitted to the measured shifts of 11 sites. Four of those are complex ions, which we calculated in salts of our own choice. We haven't compared this nucleus's calculated couplings with measured ones.", "Spin–orbit coupling is left out, which can move the gradients at and beside W. In our tests it moved some heavy elements' by next to nothing, and Bi's in Bi₂Se₃ by over half."], "structure": {"cell": {"a": 4.475, "c": 21.931}, "sites": [["Sc", "3a", 0, 0, 0], ["Sc", "6c", 0, 0, 0.2514], ["W", "3b", 0, 0, 0.5], ["Ru", "6c", 0, 0, 0.1299], ["Ru", "6c", 0, 0, 0.3805]], "relaxed_in": "r²SCAN", "starting_structure": "a guess, made by putting other elements into another crystal's structure, and relaxing or resizing it with learned potentials"}, "values": {"sites": {"Ru1": {"isomer_shift_mm_per_s": -0.06, "quadrupole_coupling_mm_per_s": 0.07, "Vzz_1e21_V_per_m2": 0.85, "asymmetry": 0, "Vzz_axis": "along c (towards a neighbouring Sc)"}, "Ru2": {"isomer_shift_mm_per_s": -0.07, "quadrupole_coupling_mm_per_s": -0.06, "Vzz_1e21_V_per_m2": -0.73, "asymmetry": 0, "Vzz_axis": "along c (along its bonds to Sc and W)"}}, "mean_isomer_shift_mm_per_s": -0.07}, "ground_state": {"method": "r²SCAN", "program": "dft", "energy_above_hull_meV_per_atom": 0, "magnetic_order": "none"}, "notes_on_the_results": {"notes": ["By Löwdin's projections, Ru1's d orbitals hold 7.41 electrons, and dxy + dx²−y² − (dxz + dyz)/2 − dz² is −0.13, with z along the axis of Vzz; Ru2's d orbitals hold 7.52 electrons, and dxy + dx²−y² − (dxz + dyz)/2 − dz² is +0.15, with z along the axis of Vzz. These counts move charge from anions to cations, so they compare only between sites with like neighbours, and to about 0.03 electron. A positive imbalance makes Vzz more positive, but uneven p orbitals, which aren't counted, often outweigh it."]}, "run_times": {"this_property": ["r²SCAN single point with electric field gradients (8 atoms, 2,916 k-points): 14 s on 16 vCPUs (AMD EPYC).", "r²SCAN single point with electric field gradients (8 atoms, 1,372 k-points): 23 s on 4 vCPUs (AMD EPYC).", "r²SCAN single point (8 atoms, 864 k-points): 24 s on 4 vCPUs (AMD EPYC).", "Together these used 6.9 vCPU-minutes."]}}